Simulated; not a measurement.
{"what": "Modifying a surface, as before an etch: O replaced by 2 Cl, on bare α-Al₂O₃(1-102)", "coverage": "1 exchange in the cell, which is 0.8 per nm², or 1/5 for each (1×1) cell of the unreconstructed face", "series": "The coverage changes, through 1, 2, 5 and 8 in the cell.", "method": "Plane-wave PAW DFT in our DFT code, with a smooth cutoff centred on 570 eV, a Γ-centred 2×2 mesh, a dipole correction, and Gaussian smearing of 0.02 eV, extrapolated to zero. Slabs and gases were relaxed in r²SCAN+rVV10. RPBE, rev-vdW-DF2 and HSE06 are single points on the r²SCAN+rVV10 structures and lattice, and of those only rev-vdW-DF2 has dispersion. The cell keeps the untreated lattice, so a modified layer can be strained. Energies have no zero-point, thermal or spin–orbit terms, and none is a barrier. Each slab's energy had a search for lower electronic states, spin-polarised ones included (a lighter one in HSE06). Each gas is the lowest of a few shapes, in each functional's own lowest spin, which needn't be the measured ground state.", "starting_surface": "Al₆₀O₉₀, over 121.7 Å². The slab was cut from the bulk crystal, with 3 layers of five planes, of which the lowest is held. Its back is bare and relaxed.", "search": "Basin hopping with short anneals, on the learned potentials PET-MAD-XS and PET-MAD-S (1.6), which have no spin, tried 5,105 structures, with the added atoms on the surface, in its bonds and beneath it. The lowest structures with other added elements were also tried here, first on a learned potential. The structure shown was missed by this coverage's own search, and made from the lowest with another element in the added one's place. The surface's own atoms could move, but none was added or lost beyond the exchange, which fixes only the net composition. A structure didn't count if a molecule had come off, if two like added atoms had bonded, if one lay among the held atoms, or if it stood over 6 Å above the starting top. DFT calculated 11 of them and relaxed 9, with PET-MAD-S choosing the optimiser's steps. The lowest in this cell needn't be the real surface's form, nor one that it can reach.", "known_errors": "This surface's values haven't been checked against measurements. On elemental metals, r²SCAN+rVV10 overbound 14 measured adatoms by a mean 12% of their bonds (0.41 eV), and RPBE erred by 5%. Against nine measured enthalpies of reactions among main-group gases, the bare electronic energies were off by a mean 2% (0.16 eV) in r²SCAN+rVV10, 8% in RPBE, 5% in rev-vdW-DF2 and 2% in HSE06. Against four of tungsten's fluorides, which also lack spin–orbit coupling, r²SCAN+rVV10 overbound by a mean 7% (0.9 eV). Removal energies haven't been checked against measurements, and aren't etch rates. They can jump by several eV between coverages, with how well the hole heals. Of about 1,600 whose remaining atoms another calculation also reached, a fifth were over 10% lower with the rest in its lowest known form. RPBE's removal energies can be far below the others'. In one test each on Si, TiN and HfO₂, relaxing the slabs in RPBE at its own volume raised them by 1, 5 and 19% (up to 0.65 eV), which closed under a fifth of that difference. A second search, twice as hard and from another seed, ended over 0.05 eV a cell above or below the first in 3 of 78 plain overlayers, and in 33 of 76 rebuilt layers. Those 33 differed by a median 3% of the mean reaction energy (0.04 eV), and four by over 10%. On the same structures and one k-point, VASP differed from our DFT code by a mean 0.7% in both 173 reaction energies (0.01 eV) and 100 removal energies (0.03 eV).", "lowest_structure_in_r²SCAN+rVV10": "The added atoms lie on the surface, and break none of its back bonds.", "reaction_energies_eV (negative is downhill)": [{"reaction": "O(surface) + 2 HCl(g) → 2 Cl(surface) + H₂O(g)", "mean_from_the_starting_surface": {"r²SCAN+rVV10": -1.14, "RPBE": -0.74, "rev-vdW-DF2": -1.03, "HSE06": -0.9}, "methods_on_its_sign": "they agree"}, {"reaction": "O(surface) + Cl₂(g) → 2 Cl(surface) + 1/2 O₂(g)", "mean_from_the_starting_surface": {"r²SCAN+rVV10": -0.57, "RPBE": -0.19, "rev-vdW-DF2": -0.32, "HSE06": -0.24}, "methods_on_its_sign": "they agree"}], "the_modified_layer": {"about": "All in r²SCAN+rVV10, as means over each group. For the surface's own atoms, two numbers are the values before and after the modification. Bonds are judged by distance. A back bond joins two of the starting surface's atoms, other than H and terminal groups, and counts as broken once it's 25% longer or another atom has gone into it. ICOHP (more negative for a stronger covalent bond, and not a bond energy) and the bond order ICOBI come from our DFT code's own, still provisional projection, and compare only between bonds of the same elements. Bader's charges are left out where their basins are in doubt. Löwdin's depend on the projection, and show only trends.", "added_atoms": [{"atoms": "1 Cl, bonded to 1 Al", "height_over_those_Å": 1.95, "Bader_charge_e": -0.85, "Löwdin_charge_e": -0.35, "Cl–Al": {"length_Å": 2.156, "ICOHP_eV": -7.05, "ICOBI": 0.79}}, {"atoms": "1 Cl, bonded to 2 Al", "height_over_those_Å": 1.38, "Bader_charge_e": -0.84, "Löwdin_charge_e": -0.16, "Cl–Al": {"length_Å": 2.371, "range_Å": [2.32, 2.42], "ICOHP_eV": -4.37, "ICOBI": 0.49}}], "lowest_and_highest_added_atom_over_the_starting_top_Å": [0.98, 2.0], "mean_distance_to_the_nearest_like_added_atom_Å": {"Cl": 4.57}, "the_surface's_atoms": [{"atoms": "3 Al, bonded to 1 Cl of the added atoms", "rise_Å": 0.16, "Bader_charge_e": [2.58, 2.57], "change_of_Löwdin_charge_e": -0.11, "back_bonds_an_atom": {"before": 5.0, "kept": 4.3, "lost_in_the_exchange": 0.7}, "kept_back_bonds": {"to": "O", "length_Å": [1.88, 1.913], "ICOHP_eV": [-4.84, -4.61], "ICOBI": [0.443, 0.424]}}], "broken_back_bonds_in_the_cell": 0}, "levels_eV": {"about": "The edges are the highest filled and lowest empty levels on the mesh, from the vacuum over the top face. The whole slab's are often states of its untreated back, so the upper half's take only levels with a third or more of their weight above about the starting slab's middle, and can jump by 1 eV or more as a level crosses that share. They are a thin slab's, which may be surface states, and aren't the bulk's ionisation energy or electron affinity.", "edges": {"r²SCAN+rVV10": {"before": {"whole_slab": [-6.56, -1.76], "upper_half": [-6.56, -1.76]}, "after": {"whole_slab": [-6.98, -2.56], "upper_half": [-6.98, -2.33]}}, "HSE06": {"before": {"whole_slab": [-7.35, -1.57], "upper_half": [-7.35, -1.57]}, "after": {"whole_slab": [-7.64, -2.4], "upper_half": [-7.64, -2.13]}}}, "rise_of_the_vacuum_level_over_the_held_atoms'_potential": {"r²SCAN+rVV10": 0.84, "RPBE": 0.84, "rev-vdW-DF2": 0.8, "HSE06": 0.87}}, "other_structures": {"others_that_r²SCAN+rVV10_relaxed_to_within_0.01_to_0.2_eV_a_cell": 6, "some_with_other_sites_or_bonds (which needn't be the next lowest)": [{"r²SCAN+rVV10_energy_above_this_one_eV_a_cell": 0.04, "added_atoms": "1 Cl bonded to 1 Al; 1 Cl bonded to 2 Al. Broken bonds of the surface's own: 1."}, {"r²SCAN+rVV10_energy_above_this_one_eV_a_cell": 0.14, "added_atoms": "2 Cl bonded to 2 Al. Broken bonds of the surface's own: 0."}]}, "structure": {"about": "Relaxed in r²SCAN+rVV10, in Cartesian Å, and without its 80 deepest atoms.", "cell": [[10.798, 0.0, 0.0], [0.674, 11.272, 0.0], [0.0, 0.0, 28.0]], "added": ["Cl 4.01 0.90 13.00", "Cl 8.29 2.12 11.98"], "others": ["Al 3.10 1.00 11.05", "O 2.34 11.13 11.01", "O 4.62 6.98 11.00", "O 11.20 9.25 10.98", "O 6.59 8.82 10.98", "O 2.13 2.51 10.98", "O 10.78 6.61 10.98", "O 4.15 4.32 10.98", "O 8.84 4.74 10.97", "O 6.36 0.21 10.95", "Al 6.41 1.97 10.63", "Al 4.85 8.76 10.62", "Al 11.44 11.01 10.61", "Al 5.49 5.49 10.61", "Al 1.33 7.78 10.59", "Al 2.43 4.26 10.58", "Al 9.06 6.52 10.58", "Al 7.91 10.00 10.57", "Al 9.84 3.34 10.57", "O 6.39 3.78 10.12", "O 10.48 1.58 10.11", "O 4.60 10.52 10.11", "O 2.94 8.57 10.09", "O 7.14 6.29 10.08", "O 9.54 10.85 10.08", "O 2.20 6.07 10.06", "O 8.81 8.32 10.05", "O 4.68 1.79 10.04", "O 0.56 4.09 10.03", "Al 2.85 10.35 9.35", "Al 7.86 4.63 9.33", "Al 5.35 0.08 9.33", "Al 3.69 6.90 9.31", "Al 1.33 2.32 9.31", "Al 7.00 7.99 9.31", "Al 4.56 3.49 9.30", "Al 10.30 9.14 9.30", "Al 0.43 5.79 9.29", "Al 8.81 1.18 9.17", "O 8.95 3.13 8.95", "O 7.02 1.43 8.93", "O 1.00 10.41 8.87", "O 5.20 8.13 8.87", "O 4.80 5.44 8.87", "O 9.40 5.88 8.85", "O 2.35 0.91 8.85", "O 7.20 9.96 8.85", "O 0.62 7.71 8.85", "O 2.78 3.63 8.85", "O 0.65 2.79 7.60", "O 7.28 5.04 7.60", "O 4.86 0.55 7.59", "O 5.28 3.22 7.59", "O 7.69 7.73 7.58", "O 3.51 9.99 7.58", "O 9.70 9.57 7.58", "O 3.09 7.31 7.58", "O 1.09 5.49 7.57", "O 9.48 0.96 7.54", "Al 6.35 1.77 7.23", "Al 3.03 0.64 7.21", "Al 4.59 8.54 7.20", "Al 5.47 5.15 7.20", "Al 8.77 6.28 7.19", "Al 7.89 9.66 7.19", "Al 9.66 2.91 7.19", "Al 2.16 4.02 7.19", "Al 1.29 7.41 7.18", "Al 11.23 10.77 7.18"]}, "beyond_DFT": {"method": "The RPA is exact exchange and the random-phase approximation's correlation on PBEsol's orbitals, in our DFT code, as single points without spin on the r²SCAN+rVV10 structures, and rSE adds renormalised single excitations. The slabs have one shifted k-point, or 2×2 where that needed a large correction, and 10 Å or more of vacuum, and the response a cutoff of 200 eV, with our DFT code's own corrections for the mesh and that cutoff. A 2×2 mesh moved three such energies by at most 2%, and six with large corrections by 1 to 22% (about 0.02 eV at most). 400 eV moved three on Si(100) by about 1%. These values haven't been checked against measurements.", "k_mesh": "1×1", "reaction": "O(surface) + 2 HCl(g) → 2 Cl(surface) + H₂O(g)", "mean_from_the_starting_surface_eV": {"RPA": -0.91, "RPA+rSE": -0.96}}, "run_times": ["r²SCAN+rVV10 relaxation of the starting surface in our DFT code, with other functionals' single points (150 atoms): 1,498 s on 16 vCPUs (Intel Xeon).", "r²SCAN+rVV10 relaxations of a gas in our DFT code, with other functionals' single points, 4 runs (2 to 3 atoms): 93 to 800 s each on 8 vCPUs (AMD EPYC).", "relaxations with the treatment undone, on the learned potential PET-MAD-S (1.6): 156 s on 16 vCPUs (Intel Xeon 6975P-C).", "HSE06 single points in our DFT code, from r²SCAN+rVV10's states (150 atoms): 586 s on 32 vCPUs (Intel Xeon).", "basin hopping on the learned potentials PET-MAD-XS and PET-MAD-S (1.6), 2 runs (151 atoms): 4,247 to 4,804 s each on 16 vCPUs (AMD EPYC).", "r²SCAN+rVV10 relaxations of a coverage's candidates in our DFT code, with other functionals' single points, 2 runs (151 atoms): 449 to 1,816 s each on 16 vCPUs (AMD EPYC, Intel Xeon).", "relaxations with a learned potential, and not DFT, 2 runs (151 atoms): 2 s each on one shared H100.", "a look for atoms to remove, on the learned potential PET-MAD-S (1.6): 1 s on 16 vCPUs (Intel Xeon 6975P-C).", "HSE06 single points in our DFT code, from r²SCAN+rVV10's states (151 atoms): 38 s on one H100.", "the RPA on PBEsol's orbitals, in our DFT code, 4 runs (2 to 151 atoms): 12 to 53 s each on one H100."]}